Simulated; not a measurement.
{"formula": "TlMn(BO3)2", "space_group": "P-1", "property": "refractive index and optical absorption", "method": {"name": "r²SCAN+U by independent particles, moved to HSE06's gap, without excitons, local fields, phonons or spin–orbit coupling", "program": "dft", "known_error": "We have no test on magnets, and in our tests on 54 other crystals with direct gaps over 1.2 eV, it missed the refractive index measured below the gap by 3% on average."}, "notes": ["In a magnet one shift for all transitions is crude, and those within an ion's own shell, which colour many such crystals, are missing. If p, d or f levels of Tl form a band edge, spin–orbit coupling mixes them, which can brighten a weak or forbidden transition, though not one that parity forbids.", "The onsets share the error of HSE06's gap. In our tests on 44 magnetic insulators of 3d metals, HSE06 missed the measured gap, mostly an edge of absorption, by 0.7 eV on average, and was usually too wide.", "The remaining notes are on the crystal's structure and ground state.", "In our tests on oxides, the gap in r²SCAN with a U missed measured ones by 0.5 eV on average, and was about as often too wide as too narrow.", "r²SCAN+U can choose the wrong magnetic order, or give one to a crystal that really has none."], "values": {"refractive_index_at_long_wavelengths": 2.03, "electronic_permittivity": 4.12, "refractive_index_at_589_nm": 2.1, "refractive_index_at_589_nm_by_polarisation": {"at 56° from b": 1.94, "at 57° from c": 2.09, "at 20° from a": 2.27}, "birefringence_at_long_wavelengths": 0.279, "birefringence_at_589_nm": 0.332, "abbe_number": 17, "onset_of_direct_absorption_at_1_per_μm_eV": 3.2, "onset_above_band_gap_eV": 0.17, "onset_of_direct_absorption_at_10_per_μm_eV": 4.03, "direct_absorption_at_589_nm_per_μm": 0, "efficiency_of_an_ideal_solar_cell_0.5_μm_thick_by_direct_absorption_percent": 2.1}, "structure": {"cell": {"a": 4.701, "b": 4.816, "c": 5.767, "alpha": 68.29, "beta": 66.15, "gamma": 62.52}, "sites": [["Tl", "1a", 0, 0, 0], ["Mn", "1h", 0.5, 0.5, 0.5], ["B", "2i", 0.2249, 0.2568, 0.2702], ["O", "2i", 0.0696, 0.4801, 0.7262], ["O", "2i", 0.2569, 0.9677, 0.2516], ["O", "2i", 0.4982, 0.7154, 0.7263]], "relaxed_in": "r²SCAN+U (U = 1.7 eV on Mn)", "starting_structure": "a calculated one from the Alexandria database"}, "ground_state": {"method": "r²SCAN+U", "program": "dft", "energy_above_hull_meV_per_atom": 19, "magnetic_order": "antiferromagnetic"}, "notes_on_the_results": {"notes": ["Every transition is moved up by 1.42 eV, which makes the least direct gap 3.19 eV, as in HSE06. The band gap in HSE06 is 3.03 eV, and without phonons nothing is absorbed between the two.", "The transition across r²SCAN+U's least direct gap is forbidden or nearly so: its Kane energy 2|p|²/m is under 0.01 eV. The first transition at that point whose mean Kane energy is 1 eV or more lies 2.32 eV higher.", "The polarisations' onsets lie close together: their spread, from where one reaches 1 per μm to where all do, is 0.08 eV.", "Up to 10 eV, the mean ε₂, smoothed by 0.1 eV, has peaks of 0.69 at 3.3 eV, 3.3 at 4.4 eV and 3.7 at 7.3 eV.", "Sunlight (AM1.5G) offers 1.7 mA/cm² above the band gap of 3.03 eV, of which a film 500 nm thick on a mirror, with no reflection at its front, absorbs 0.8 by direct transitions. With only the radiative loss of a perfect absorber with that gap, a film's efficiency would be 2.1%."]}, "run_times": {"this_property": ["HSE06 single point with band energies (20 atoms, 40 k-points, bands at 6 k-points, spin-polarised): 87 s on 16 vCPUs (AMD EPYC).", "r²SCAN+U single point with independent-particle optics (20 atoms, 216 k-points, 130 bands, k·p interpolation between the k-points, spin-polarised): 3.2 min on 16 vCPUs (Intel Xeon).", "r²SCAN+U single point with independent-particle optics (20 atoms, 216 k-points, 1 k-point for the optics, 37 empty bands, spin-polarised): 83 s on 16 vCPUs (Intel Xeon).", "Together these used 96 vCPU-minutes."]}}